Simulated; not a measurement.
{"subject": "2H-WS₂ with Nb on 2% of the W sites (3.7×10²⁰ cm⁻³)", "series": ["Dopants on 2% of the W sites of 2H-WS₂ (3.7×10²⁰ cm⁻³)", "Nb on W in 2H-WS₂"], "host": {"name": "2H-WS₂", "space_group": "P6_3/mmc", "conventional_vectors_ang": {"a": [3.17, 0.0, 0.0], "b": [-1.585, 2.746, 0.0], "c": [0.0, 0.0, 12.494]}, "about": "Its lattice was relaxed beforehand in our DFT code, with r²SCAN+rVV10. It's the bulk layered crystal, and not a monolayer. Where the cell has several layers, only one holds a dopant.", "conduction_edge_at": "0.53 of the way from Γ to K", "valence_edge_at": "Γ"}, "cell": {"about": "One neutral dopant in a periodic cell with the undoped lattice, so the dopants form an ordered array, all of them substitutional, with no pairs, clusters or compensating defects. It doesn't show whether so much can be dissolved, or how much of it would be active in a real sample. In particular, one neutral dopant can't form a negative DX centre by taking another's electron.", "formula": "W49S100Nb", "nearest_dopants_apart_ang": 12.5, "vectors_ang": [[0.0, 0.0, 12.494], [7.926, 13.729, 0.0], [-7.926, 13.729, 0.0]]}, "structure": {"method": "r²SCAN+rVV10 in VASP 6.6.1 (our patched build), on a k-mesh of 3×3×3, through Γ, with our own optimiser. PBEsol first relaxed 6 starts with no symmetry in a cell of 72 atoms: the dopant on its site, with its neighbours moved out or in, with a bond broken in either of two ways, and shaken. r²SCAN+rVV10 then relaxed the lowest few there, each with the symmetry that it nearly had, and the best once more with no symmetry and a bond stretched. The lowest, and up to three others that might be lower at this concentration, were then relaxed in this cell. A form with less symmetry is taken only if it's lower by about 0.03 eV. In r²SCAN+rVV10, a dopant whose valence differs from the replaced atom's began with a moment, and unless one is given lost it, or was lower without it. A hybrid's own relaxation, which wasn't run, might trap a carrier that this leaves free.", "site": "W site, beside 6 S", "point_group": "-6m2", "keeps_the_site's_symmetry": true, "dopant's_move_ang": 0.0, "bonds_ang": ["S 2.449", "S 2.449", "S 2.449", "S 2.449", "S 2.449", "S 2.449"], "the_replaced_atom's_bonds_ang": ["S 2.409", "S 2.409", "S 2.409", "S 2.409", "S 2.409", "S 2.409"], "atoms_near_the_dopant_ang": ["Nb 0.000 0.000 0.000", "S 0.000 1.871 1.579", "S 0.000 1.871 -1.579", "S 1.620 -0.936 1.579", "S 1.620 -0.936 -1.579", "S -1.620 -0.936 1.579", "S -1.620 -0.936 -1.579", "W -1.586 2.761 0.000", "W 1.598 -2.754 0.000", "W 1.586 2.761 0.000", "W 3.184 -0.006 0.000", "W -1.598 -2.754 0.000", "W -3.184 -0.006 0.000", "S 3.170 1.830 1.560", "S 3.170 1.830 -1.560", "S -3.170 1.830 1.560", "S -3.170 1.830 -1.560", "S 0.000 -3.660 1.560", "S 0.000 -3.660 -1.560"]}, "lattice_strain": {"method": "r²SCAN+rVV10 in VASP 6.6.1 (our patched build): the doped cell's stress, less the undoped cell's and corrected for the plane waves' cutoff and the forces left on its atoms, over the host's stiffness. This is the strain that would free the cell, to first order, averaged over the dopant's orientations. It includes the free carriers' own effect. The bands below are at the undoped lattice, and the gap's further change is the undoped host's under this strain, in r²SCAN+rVV10.", "known_error": "Against measured lattices, for 17 dopants in Si, Ge, diamond, GaAs, GaSb and two oxides, the median error in the strain over the dopants' density was 0.25 Å³, or 9%, with every sign right, which passed our check. In those oxides, Nb's in SrTiO₃ was 1% too large, and Sn's in In₂O₃ 37% too small. It has no layered host.", "mean_linear_strain_percent": -0.042, "by_axis_percent": {"across c": 0.157, "along c": -0.441}, "linear_strain_over_the_dopants'_density_ang3": -1.14, "gap's_further_change_eV": -0.025}, "bands": {"method": "Each method is a self-consistent run in VASP 6.6.1 (our patched build) on the structure above, with a Gaussian smearing of 0.08 eV and no spin–orbit coupling. Our own script unfolds its orbitals by projecting them on the host's Bloch states. A doped cell's band edge is where most of the weight of the host's edge state has gone, so the dopant's own states may lie in the gap beyond it. Where the dopant splits degenerate states, an edge or valley is the mean of those that fold onto one k-point of the cell. Changes are from the same cell with no dopant, and an edge's own shift is against the mean potential at the cores of the host's atoms beyond the dopant's neighbours. A share on an atom is that of the weight within all the atoms' spheres. Carriers count as free where over half of their orbital (or 35%, if that gives a whole number of them) lies on the host's few states nearest the edge, or nearly all on its nearest dozen, and the edge itself holds some. Two filled orbitals that share one such state evenly count as one. The plane waves reach 330 eV, with the PAW files Nb_sv, S_GW and W_sv. The undoped host's Fermi surface for that many carriers comes from fine k-meshes of its primitive cell, in the same method, at 0 K, and gives the rigid bands' values. The unfolded band's shift and slope at one pair of k-points then give the values with the dopant, and those with the same carriers in a uniform background in its place. Those points lie away from the array's Bragg planes, on HSE06's surface for the nearest of 0.5, 1, 2 or 3 carriers in the cell. An ordered array also slows an orbital just by mixing in the host's states that it folds nearby, as a random alloy wouldn't. So the slope is divided by that which the same mixture of up to 14 of the nearest would have in the rigid bands. The Fermi level and the edges keep the array's repulsion between those states, except among nearly level ones, whose mean is taken. The optical mass is ne²/ε₀ωp², with ωp unscreened, so a measured plasma edge lies lower by about √ε∞. It has no enhancement by phonons. None of these functionals has the carriers' dynamical screening, which narrows a real doped crystal's gap, and only the hybrid has part of their exchange. The array folds host states near the valence edge onto each other, and the dopant's self-consistent potential mixes them. The scattering potential is the root-mean-square matrix element between those that first become nearly level, about 0.34 eV from the edge and 0.46 Å⁻¹ apart, times the cell's volume. Where a second band is nearly level at the same wavevector, the mean includes the element with it too, which may be zero by symmetry. In the Born approximation the rate of scattering between them goes as its square. It isn't a mobility, and says nothing of scattering between other states. It's left out where the dopant mixes them strongly with further levels.", "known_error": "The masses missed our check against measured plasma energies: for 10 pairs of host and dopant, HSE06's median error was 32%, and the meta-GGAs' 19 to 34%. In HSE06, Mo in In₂O₃ got no mass, and counts as a miss. P in Ge was within 1%, Sn in In₂O₃ about 10% too light, C in GaAs 45% too heavy, and Nb in SrTiO₃ 65% too light. Two labs' masses for Al in ZnO themselves differ by a factor of 1.8. The rise of the absorption edge, or of the Fermi level over the valence edge, missed our check: for 10 donors in oxides and GaN, HSE06's was always above the measured one, by a median of 0.24 eV, or 82%, and the meta-GGAs' by 0.23 to 0.29 eV. It had the right order in 39 of the 41 pairs of one lab's samples that differ by over 0.05 eV. The gap's narrowing by carriers missed our check: for Si in β-Ga₂O₃ and Zn in GaAs, HSE06 gave only about 12% of that inferred from measurements, and the meta-GGAs about 5%. In our tests on F in ZnO and Al in Si, a cutoff of 620 eV with finer grids moved the meta-GGAs' change of gap, Fermi level and mass by at most 1%. For Al in 54 atoms of Si, a finer k-mesh moved HSE06's by 3%, 1% and under 1%. The array's shape matters. For 147 dopants in two shapes of cell, scaled to one concentration, r²SCAN's change of gap differed by a median of 0.012 eV (28% of it), and for one in ten by over 0.04 eV, or more than its own size. Between two shapes of cell, for 120 donors and acceptors in r²SCAN, the dopant's effect on the Fermi level differed by a median of 0.006 eV (2% of its depth), and for one in ten by over 0.04 eV (9%). Its effect on the mass differed by under 4% of the mass for nine in ten. ", "r²SCAN, a meta-GGA": {"k_mesh": "3×3×3, through Γ", "spin": "It was run without spin.", "outcome": "Each dopant gives 1 free hole to the host's valence band, or 3.7×10²⁰ cm⁻³.", "undoped_gap_eV": 1.149, "gap_change_eV": -0.025, "conduction_edge": {"shift_eV": 0.019, "weight_kept_percent": 99, "on_the_dopant_percent": 0.5}, "valence_edge": {"shift_eV": 0.044, "weight_kept_percent": 98, "on_the_dopant_percent": 2.3}, "next_valleys": [{"band": "conduction", "at": "0.25 of the way from K to H", "from_the_edge_when_undoped_eV": 0.169, "change_eV": 0.008}], "free_holes": {"with_the_dopant": {"fermi_level_below_the_valence_edge_eV": 0.249, "fermi_level_below_the_conduction_edge_eV": 1.373, "optical_mass_in_electron_masses": 0.717, "unscreened_plasma_energy_eV": 0.841}, "undoped_in_a_uniform_background": {"gap_change_eV": 0.005, "fermi_level_below_the_valence_edge_eV": 0.268, "optical_mass_in_electron_masses": 0.707, "unscreened_plasma_energy_eV": 0.847}, "undoped_with_rigid_bands": {"fermi_level_below_the_valence_edge_eV": 0.268, "optical_mass_in_electron_masses": 0.705, "optical_mass_by_axis": {"across c": 0.678, "along c": 0.768}, "unscreened_plasma_energy_eV": 0.848, "states_at_the_fermi_level_per_eV_cm3": 2.1e+21}, "rigid_bands'_change_with_spin_orbit_coupling": {"fermi_level's_depth_eV": -0.001, "optical_mass_percent": 0}}, "band_at_the_fermi_surface": {"slope_over_the_undoped_band's": 0.98, "with_only_the_seven_nearest_put_down_to_the_array": 0.97, "with_the_array's_own_slowing": 0.85, "weight_kept_percent": 89, "on_the_dopant_percent": 4.1, "mostly_in_its_shell": "d", "on_the_replaced_atom_when_undoped_percent": 1.3}, "scattering_potential_for_holes_eV_ang3": 110.0}, "TASK, a meta-GGA made for band gaps": {"k_mesh": "3×3×3, through Γ", "spin": "It was run without spin.", "outcome": "Each dopant gives 1 free hole to the host's valence band, or 3.7×10²⁰ cm⁻³.", "undoped_gap_eV": 1.374, "gap_change_eV": -0.032, "conduction_edge": {"shift_eV": 0.017, "weight_kept_percent": 98, "on_the_dopant_percent": 0.5}, "valence_edge": {"shift_eV": 0.05, "weight_kept_percent": 98, "on_the_dopant_percent": 2.3}, "next_valleys": [{"band": "conduction", "at": "0.25 of the way from K to H", "from_the_edge_when_undoped_eV": 0.022, "change_eV": 0.012}], "free_holes": {"with_the_dopant": {"fermi_level_below_the_valence_edge_eV": 0.258, "fermi_level_below_the_conduction_edge_eV": 1.599, "optical_mass_in_electron_masses": 0.687, "unscreened_plasma_energy_eV": 0.859}, "undoped_in_a_uniform_background": {"gap_change_eV": 0.003, "fermi_level_below_the_valence_edge_eV": 0.279, "optical_mass_in_electron_masses": 0.68, "unscreened_plasma_energy_eV": 0.864}, "undoped_with_rigid_bands": {"fermi_level_below_the_valence_edge_eV": 0.28, "optical_mass_in_electron_masses": 0.679, "optical_mass_by_axis": {"across c": 0.65, "along c": 0.746}, "unscreened_plasma_energy_eV": 0.864, "states_at_the_fermi_level_per_eV_cm3": 2e+21}}, "band_at_the_fermi_surface": {"slope_over_the_undoped_band's": 0.99, "with_only_the_seven_nearest_put_down_to_the_array": 0.98, "with_the_array's_own_slowing": 0.84, "weight_kept_percent": 88, "on_the_dopant_percent": 4.2, "mostly_in_its_shell": "d", "on_the_replaced_atom_when_undoped_percent": 1.3}, "scattering_potential_for_holes_eV_ang3": 120.0}, "LAK, a meta-GGA made for gaps and bonding": {"k_mesh": "3×3×3, through Γ", "spin": "It was run without spin.", "outcome": "Each dopant gives 1 free hole to the host's valence band, or 3.7×10²⁰ cm⁻³.", "undoped_gap_eV": 1.193, "gap_change_eV": -0.028, "conduction_edge": {"shift_eV": 0.019, "weight_kept_percent": 99, "on_the_dopant_percent": 0.5}, "valence_edge": {"shift_eV": 0.047, "weight_kept_percent": 98, "on_the_dopant_percent": 2.3}, "next_valleys": [{"band": "conduction", "at": "0.25 of the way from K to H", "from_the_edge_when_undoped_eV": 0.163, "change_eV": 0.009}], "free_holes": {"with_the_dopant": {"fermi_level_below_the_valence_edge_eV": 0.258, "fermi_level_below_the_conduction_edge_eV": 1.422, "optical_mass_in_electron_masses": 0.698, "unscreened_plasma_energy_eV": 0.853}, "undoped_in_a_uniform_background": {"gap_change_eV": 0.002, "fermi_level_below_the_valence_edge_eV": 0.277, "optical_mass_in_electron_masses": 0.688, "unscreened_plasma_energy_eV": 0.859}, "undoped_with_rigid_bands": {"fermi_level_below_the_valence_edge_eV": 0.277, "optical_mass_in_electron_masses": 0.687, "optical_mass_by_axis": {"across c": 0.664, "along c": 0.738}, "unscreened_plasma_energy_eV": 0.859, "states_at_the_fermi_level_per_eV_cm3": 2.1e+21}}, "band_at_the_fermi_surface": {"slope_over_the_undoped_band's": 0.98, "with_only_the_seven_nearest_put_down_to_the_array": 0.97, "with_the_array's_own_slowing": 0.85, "weight_kept_percent": 89, "on_the_dopant_percent": 4.1, "mostly_in_its_shell": "d", "on_the_replaced_atom_when_undoped_percent": 1.4}, "scattering_potential_for_holes_eV_ang3": 110.0}, "no_result": {"HSE06": "It wasn't run in this cell."}, "agreement": "The methods agree on the number of free carriers. At the undoped lattice the gap narrows in r²SCAN, TASK and LAK. Against the rigid bands', the optical mass changes by no more than 8% in r²SCAN, TASK and LAK."}, "run_times": ["PBEsol relaxation of a doped cell in VASP, 6 runs (72 atoms): 330 to 995 s each on 16 vCPUs (AMD EPYC).", "r²SCAN+rVV10 relaxation of a doped cell in VASP, 3 runs (72 to 150 atoms): 750 to 4,067 s each on 32 vCPUs (AMD EPYC).", "r²SCAN bands of the doped cell in VASP (150 atoms): 2,396 s on 32 vCPUs (Intel Xeon).", "r²SCAN bands of the undoped cell in VASP (150 atoms): 2,547 s on 32 vCPUs (AMD EPYC).", "r²SCAN bands of the undoped cell with carriers in a uniform background in VASP (150 atoms): 1,817 s on 32 vCPUs (AMD EPYC).", "TASK bands of the doped cell in VASP (150 atoms): 2,503 s on 32 vCPUs (AMD EPYC).", "TASK bands of the undoped cell in VASP (150 atoms): 3,076 s on 32 vCPUs (Intel Xeon).", "TASK bands of the undoped cell with carriers in a uniform background in VASP (150 atoms): 2,253 s on 32 vCPUs (AMD EPYC).", "LAK bands of the doped cell in VASP (150 atoms): 2,761 s on 32 vCPUs (AMD EPYC).", "LAK bands of the undoped cell in VASP (150 atoms): 2,008 s on 32 vCPUs (Intel Xeon).", "LAK bands of the undoped cell with carriers in a uniform background in VASP (150 atoms): 1,725 s on 32 vCPUs (AMD EPYC).", "r²SCAN+rVV10 stress of the doped cell in VASP (150 atoms): 3,206 s on 32 vCPUs (Intel Xeon).", "r²SCAN+rVV10 stress of the undoped cell in VASP (150 atoms): 2,596 s on 32 vCPUs (AMD EPYC)."]}